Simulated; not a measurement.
{"formula": "Mg2TaN3", "space_group": "C2/m", "property": "point defect", "of": {"defect": "Mg on Ta's site"}, "method": {"name": "HSE06 supercell at one k-point, with the atoms held where r²SCAN left them after a search in PBEsol, and corrected for its size", "program": "VASP 6.6.1, with our DFT code for the band gap and the permittivities, and pydefect 0.10.1 for the correction", "known_error": "This sort of defect wasn't checked systematically, but donors' levels deeper than 0.1 eV were 0.3 eV from measured ones on average, and anion vacancies' 0.5 eV."}, "notes": ["Charges from −1 to −3 were calculated, in a supercell of 96 atoms whose images lie 10.7 Å apart. There, at one mean-value k-point, away from Γ, VASP relaxed eight defect structures with PBEsol, and then, with r²SCAN, the best at each charge that the defect held. A relaxation stops, often at its first step in the second functional, once it is predicted to gain under 4 meV more in the first or 8 meV in the second, and that gain is counted. One that runs out of steps may have up to 50 meV left. The size correction (after Kumagai and Oba) uses a static permittivity of 22 to 81 by axis.", "Only the nearest neighbours are listed, so longer bonds may be left out.", "A shallow level's depth isn't the hybrid's own, since the model takes its mass and permittivity from the study in r²SCAN.", "The remaining notes are on the crystal's structure and ground state.", "The gap in r²SCAN is typically 20 to 30% too narrow, by our tests."], "caution": "Some of these results are doubtful; see the notes after them.", "structure": {"cell": {"a": 5.35, "b": 9.251, "c": 5.351, "beta": 109.64}, "sites": [["Mg", "2a", 0, 0, 0], ["Mg", "2d", 0, 0.5, 0.5], ["Mg", "4g", 0, 0.3372, 0], ["Ta", "4h", 0, 0.168, 0.5], ["N", "4i", 0.2308, 0, 0.7377], ["N", "8j", 0.2479, 0.1743, 0.2672]], "relaxed_in": "r²SCAN", "starting_structure": "a guess, made by putting other elements into another crystal's structure, and relaxing or resizing it with learned potentials"}, "values": {"host_band_gap_eV": 2.13, "stable_charges": [0, -1, -2, -3], "further_charges_may_be_stable": true, "transition_levels": [{"charges": "0/-1", "above_valence_band_eV": 0.0, "below_conduction_band_eV": 2.13, "kind": "shallow acceptor"}, {"charges": "-1/-2", "above_valence_band_eV": 0.01, "below_conduction_band_eV": 2.12, "kind": "shallow acceptor"}, {"charges": "-2/-3", "above_valence_band_eV": 0.03, "below_conduction_band_eV": 2.1, "kind": "shallow acceptor"}]}, "ground_state": {"method": "r²SCAN", "program": "our DFT code", "energy_above_hull_meV_per_atom": 0, "magnetic_order": "none"}, "notes_on_the_results": {"notes": ["VASP then ran HSE06 on two of the defect's structures and on the perfect cell, with the atoms held. Those are the states that were stable in r²SCAN or might become so, and the hybrid hasn't tested any other charge. The valence-band top is the perfect cell's highest level, moved by r²SCAN's step from its k-point to the true top, and the gap of 2.1 eV is HSE06's by our DFT code. These values leave out spin–orbit coupling, which narrows the ground state's gap by 0.03 eV.", "As the Fermi level rises through the gap, the defect's charge goes from 0 to −1, then −2, then −3. (0/−1) is shallow: no supercell had that charge, and a hydrogen-like model with a calculated band mass of 0.66 free-electron masses binds it by under 0.01 eV. (−1/−2) is shallow: no deeper state of its hole was found, and a hydrogen-like model with a calculated band mass of 0.66 free-electron masses binds it by roughly 0.014 eV. (−2/−3) is shallow: no deeper state of its hole was found, and a hydrogen-like model with a calculated band mass of 0.66 free-electron masses binds it by roughly 0.032 eV. No positive state was found to be stable in the gap.", "Counting from the valence-band top, the study from r²SCAN's energies, in the same gap, has (0/−1) shallow, under 0.01 eV from the valence-band top by a hydrogen-like model; (−1/−2) shallow, about 0.014 eV from the valence-band top by a hydrogen-like model; (−2/−3) shallow, about 0.032 eV from the valence-band top by a hydrogen-like model.", "At a charge of −3, it has 6 N at 2.20 Å, where Ta had 6 N at 2.09 to 2.12 Å.", "In HSE06 some of the charge is in a band at a charge of −2, so that state is left out.", "No run was made at a charge of 0, so a deeper state there isn't ruled out. No run was made at a positive charge, since the search stops where PBEsol shows no level of the defect's own for more holes, so such a state isn't ruled out.", "These further numbers aren't settled. A state at a charge of −2 isn't counted, since some of the charge is in a band. If it is counted, then by HSE06's own states, at −2 and −3, (−2/−3) lies 0.07 eV above the valence-band top. The energy of so spread a hole depends on the cell. At its one k-point, the perfect crystal's highest filled level lies 0.13 eV below the valence-band top, and the hole gains up to 0.13 eV by exchange with itself."]}, "run_times": {"this_property": ["Our DFT code, r²SCAN single point (12 atoms, 84 k-points): 6 s on 4 vCPUs (AMD EPYC).", "Our DFT code, HSE06 single point with band energies (12 atoms, 84 k-points, bands at 2 k-points): 51 s on 16 vCPUs (AMD EPYC).", "Our DFT code, r²SCAN single point with band energies (12 atoms, 180 k-points, bands at 4 k-points): 6 s on 4 vCPUs (AMD EPYC).", "Our DFT code, r²SCAN DFPT Γ-point phonons, permittivity and Born charges with their ground state (12 atoms, 5×5×5 k-mesh, further k-points of its own for the field's response): 26 s on 16 vCPUs (AMD EPYC).", "pydefect, finite-size charge corrections, 13 runs: 2 to 4 s each on 4 vCPUs (AMD EPYC), summing to 36 s.", "Its runs, timed or not, include those on the perfect crystal, and the semilocal search for the defect's structures."]}}